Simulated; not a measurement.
{"formula": "NiRhSe6", "space_group": "P-1", "property": "band gap", "method": {"name": "HSE06, without phonons or spin–orbit coupling", "program": "dft", "known_error": "We have no test on such magnets, and in our tests on 44 magnetic insulators of 3d metals HSE06 missed the measured gap by 0.7 eV on average."}, "notes": ["Whether the gap is direct is judged in the zone of the magnetic cell, which is twice as large as the crystal's primitive cell and folds its bands.", "In our tests on eight semiconductors of Ru or Ir, HSE06's gaps were 0.3 eV wider than measured on average, and r²SCAN's were the nearer in six.", "The remaining notes are on the crystal's structure and ground state.", "r²SCAN can choose the wrong magnetic order, or give one to a crystal that really has none."], "values": {"band_gap_eV": 1.12, "gap_type": "indirect, but nearly direct", "least_direct_gap_eV": 1.14, "sizes_of_the_largest_moments_within_atomic_spheres_μB": {"Se": 0.2}}, "structure": {"cell": {"a": 5.79, "b": 5.815, "c": 5.981, "alpha": 100.57, "beta": 110.82, "gamma": 91.37}, "sites": [["Ni", "1a", 0, 0, 0], ["Rh", "1e", 0.5, 0.5, 0], ["Se", "2i", 0.0643, 0.3411, 0.8799], ["Se", "2i", 0.3215, 0.8622, 0.8794], ["Se", "2i", 0.4433, 0.3425, 0.5658]], "relaxed_in": "r²SCAN", "starting_structure": "a calculated one from the Alexandria database"}, "ground_state": {"method": "r²SCAN", "program": "dft", "energy_above_hull_meV_per_atom": 83, "band_gap_eV": 0.31, "magnetic_order": "antiferromagnetic"}, "run_times": {"this_property": ["HSE06 single point with band energies (16 atoms, 24 k-points, bands at 8 k-points, spin-polarised): 78 s on 16 vCPUs (AMD EPYC)."]}}